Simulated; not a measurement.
{"formula": "ZnO", "space_group": "Fm-3m", "property": "surface energy and band edges", "of": {"face": "(2 1 0)", "termination": "half a plane of ZnO, with ZnO at 0.95 Å beneath it as cut"}, "method": {"name": "r²SCAN on a slab, with HSE06 for the band edges that are marked so", "program": "dft", "known_error": "In our tests on ten faces, ionisation energies were on average 0.4 eV off in HSE06 and 0.8 in r²SCAN, and up to 1.1 and 1.7 too low (MgO), and seven faces' affinities 0.3 and 0.4 eV off on average, and up to 0.9 and 1.2; the surface energy is untested."}, "notes": ["The band edges are the crystal's own, and leave out the face's states in the gap.", "The cut leaves half of one plane on each side, and a face that ends in a whole plane can have very different values.", "The cut breaks 29.5 Zn–O (2.13 Å) bonds per nm², for the two new faces together.", "The slab is bare and stoichiometric. A learned potential (PET-OMat) chose its cut and starting positions, from which r²SCAN relaxed it, with its middle held. A reconstruction may have been missed.", "The remaining notes are on the crystal's structure and ground state.", "A real form can lie above another if it is made at high pressure or temperature. DFT can also misrank two forms, as r²SCAN puts rutile above anatase, and hcp Co above bcc.", "The gap of an oxide of Zn, Cd, In or tetravalent Sn in r²SCAN is often half the real one."], "caution": "The crystal's structure or ground state is in some doubt; see the notes after the results.", "values": {"surface_energy_J_per_m2": 1.33, "ionisation_energy_eV": 5.38, "electron_affinity_eV": 3.82, "ionisation_energy_hse06_eV": 6.05, "electron_affinity_hse06_eV": 3.3, "gap_at_face_eV": 1.13, "filled_surface_states_above_valence_top_eV": 0.17, "empty_surface_states_below_conduction_bottom_eV": 0.26, "tensile_surface_stress_averaged_over_directions_N_per_m": 2.2, "outer_atoms_move_out_from_slab_middle_A": {"Zn": -0.08, "O": 0.02}}, "measured": ["Measured on ZnO (P63mc): electron affinity 4.5 eV.", "Measured on ZnO (wurtzite, P63mc): electron affinity 4.57 eV (298 K).", "Measured on ZnO (P63mc): electron affinity 4.3 eV (n-type).", "Measured on ZnO (P63mc): ionisation energy 7.47 eV (valence band maximum relative to vacuum).", "Measured on ZnO (P63mc): ionisation energy 7.7 eV (hole-blocking layer, quoted as HOMO level).", "Measured on ZnO (P63mc): ionisation energy 7.82 eV (photothreshold)."], "structure": {"cell": {"a": 4.267}, "sites": [["Zn", "4a", 0, 0, 0], ["O", "4b", 0.5, 0.5, 0.5]], "relaxed_in": "r²SCAN", "starting_structure": "a calculated one from the Materials Project", "slab": {"atoms": 84, "thickness_A": 20.0, "surface_cell": {"a": 4.27, "b": 9.54, "gamma": 90.0}}}, "ground_state": {"method": "r²SCAN", "program": "dft", "energy_above_hull_meV_per_atom": 103, "magnetic_order": "none"}, "notes_on_the_results": {"notes": ["Another cut of this face gives 1.28 J/m².", "The remaining notes are on the crystal's structure and ground state.", "The crystal lies 103 meV per atom above another structure of this formula, a measured one (COD 2300450) in space group P6_3mc."]}, "run_times": {"this_property": ["The learned potential PET-OMat, first guess at the structure, which DFT may not use (2 atoms): 10 s on 4 vCPUs (AMD EPYC).", "The learned potential PET-OMat, screening and relaxations of candidate slabs, 3 runs (at most 128 atoms): from 38 s (1 face) to 1.9 min (7 faces) on 16 vCPUs (AMD EPYC), summing to 3.8 min.", "r²SCAN relaxation in a fixed cell, 2 runs (36 k-points, cell with vacuum): 8 s (14 atoms, 4 steps) and 13 s (20 atoms, 2 steps) on 4 vCPUs (AMD EPYC).", "r²SCAN relaxation in a fixed cell, 6 runs (cell with vacuum): from 9 s (30 atoms, 16 k-points, 4 steps) to 39 s (84 atoms, 8 k-points, 5 steps) on 16 vCPUs (AMD EPYC), summing to 2.4 min.", "r²SCAN single point, 11 runs: from 5 s (2 atoms, 588 k-points) to 31 s (60 atoms, 6 k-points, cell with vacuum) on 4 vCPUs (AMD EPYC), summing to 2.3 min.", "r²SCAN single point, 5 runs (cell with vacuum): from 13 s (48 atoms, 16 k-points) to 28 s (84 atoms, 15 k-points) on 16 vCPUs (AMD EPYC), summing to 97 s.", "r²SCAN single point with band energies, 3 runs: from 4 s (2 atoms, 432 k-points, bands at 1 k-point) to 17 s (20 atoms, 49 k-points, bands at 28 k-points, cell with vacuum) on 4 vCPUs (AMD EPYC), summing to 25 s.", "r²SCAN single point with band energies, 3 runs (cell with vacuum): from 29 s (42 atoms, 25 k-points, bands at 43 k-points) to 55 s (84 atoms, 15 k-points, bands at 21 k-points) on 16 vCPUs (AMD EPYC), summing to 2.2 min.", "HSE06 single point with band energies (2 atoms, 432 k-points, bands at 1 k-point): 6 s on 16 vCPUs (AMD EPYC).", "HSE06 single point, 4 runs (cell with vacuum): from 17 s (14 atoms, 16 k-points) to 9.7 min (60 atoms, 6 k-points) on 16 vCPUs (AMD EPYC), summing to 20 min.", "Together these used 8.2 vCPU-hours.", "These runs were for 4 cuts of its faces together."]}}